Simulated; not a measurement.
{"formula": "ZnH2C4O4", "space_group": "C2/c", "property": "Seebeck coefficient against doping and temperature", "of": {"carriers": "electrons"}, "method": {"name": "Boltzmann equation at a constant relaxation time, on HSE06's bands with spin–orbit coupling", "program": "The DFT code and BoltzTraP2 26.3.1", "known_error": "In our only tests with gaps over 1 eV in r²SCAN, on three oxides and TiCoSb, whose gaps reach 2.2 eV, it fell short of all 14 measured coefficients, typically by a third. Our tests had bands that were fitted to HSE06's levels at fewer k-points. Our checks add no k-points between the lines that a note describes, so a value can occasionally be off by several times what they show, above all where many bands cross near an edge, as in a supercell."}, "notes": ["Each mass is that of one parabolic band with as many electrons and the same conductivity or Seebeck coefficient.", "While one sign of carrier conducts, the coefficient depends on how the relaxation time changes with energy, and not on its length. The second set of values has scattering in proportion to the density of states, which in doped crystals missed measurements by more, nearly always falling short, and sometimes had the wrong sign.", "Doping only moves the Fermi level in the static crystal's bands, which is crude at 10²¹ per cm³. Phonon drag and polarons are left out, and whether the crystal can be so doped or so heated isn't calculated.", "The remaining notes are on the crystal's structure and ground state.", "The gap in r²SCAN is typically 20 to 30% too narrow, by our tests."], "caution": "Some of these results are doubtful; see the notes after them.", "values": {"net_doping_per_cm3": [1e+18, 1e+19, 1e+20, 1e+21], "seebeck_coefficient_microvolt_per_K": {"300 K": [-709, -510, -312, -118], "600 K": [-766, -567, -369, -171], "900 K": [-795, -597, -398, -200]}, "seebeck_coefficient_with_scattering_by_density_of_states_microvolt_per_K": {"300 K": [-696, -498, -300, -106], "600 K": [-750, -552, -353, -155], "900 K": [-781, -582, -384, -185]}, "seebeck_coefficient_by_axis_microvolt_per_K": {"best conducting": {"300 K": [-710, -511, -313, -119], "600 K": [-763, -564, -366, -167], "900 K": [-790, -591, -392, -193]}, "second": {"300 K": [-702, -504, -305, -105], "600 K": [-751, -553, -354, -155], "900 K": [-779, -581, -382, -183]}, "third": {"300 K": [-801, -604, -412, -246], "600 K": [-897, -698, -499, -291], "900 K": [-892, -693, -494, -286]}}, "conductivity_over_relaxation_time_1e18_per_ohm_m_s": {"300 K": [0.0065, 0.065, 0.65, 5.9], "600 K": [0.0054, 0.054, 0.54, 5.0], "900 K": [0.0046, 0.046, 0.45, 4.2]}, "conductivity_over_relaxation_time_by_axis_1e18_per_ohm_m_s": {"best conducting": {"300 K": [0.012, 0.12, 1.2, 11], "600 K": [0.01, 0.1, 1.0, 9.4], "900 K": [0.0085, 0.085, 0.84, 7.8]}, "second": {"300 K": [0.0068, 0.068, 0.67, 6.0], "600 K": [0.0052, 0.052, 0.51, 4.6], "900 K": [0.0041, 0.041, 0.4, 3.6]}, "third": {"300 K": [0.00035, 0.0035, 0.035, 0.48], "600 K": [0.00081, 0.0082, 0.083, 1.0], "900 K": [0.0012, 0.012, 0.12, 1.3]}}, "fermi_level_above_the_conduction_band_bottom_eV": {"300 K": [-0.16, -0.1, -0.04, 0.04], "600 K": [-0.36, -0.24, -0.12, 0.01], "900 K": [-0.58, -0.41, -0.22, -0.03]}, "conductivity_mass_in_electron_masses": {"300 K": [4.3, 4.3, 4.4, 4.7], "600 K": [5.2, 5.2, 5.2, 5.6], "900 K": [6.2, 6.2, 6.2, 6.6]}, "seebeck_mass_in_electron_masses": {"300 K": [5.3, 5.3, 5.2, 4.4], "600 K": [4.1, 4.1, 4.1, 3.7], "900 K": [3.5, 3.4, 3.4, 3.2]}, "highest_power_factor_over_relaxation_time_1e10_W_per_m_K2_s": {"300 K": 9.5, "600 K": 15, "900 K": 17}, "doping_at_that_power_factor_per_cm3": {"300 K": 5e+20, "600 K": 9e+20, "900 K": 1e+21}, "seebeck_coefficient_at_that_power_factor_microvolt_per_K": {"300 K": -175, "600 K": -181, "900 K": -200}, "gap_of_these_bands_eV": 4.67}, "structure": {"cell": {"a": 8.241, "b": 5.296, "c": 11.351, "beta": 104.6}, "sites": [["Zn", "4e", 0, 0.1531, 0.25], ["H", "8f", 0.0827, 0.3042, 0.031], ["C", "8f", 0.2007, 0.2109, 0.0348], ["C", "8f", 0.2486, 0.0019, 0.6216], ["O", "8f", 0.1193, 0.3775, 0.3791], ["O", "8f", 0.1569, 0.0577, 0.6922]], "relaxed_in": "r²SCAN", "starting_structure": "a measured one from the Crystallography Open Database"}, "ground_state": {"method": "r²SCAN", "program": "dft", "energy_above_hull_meV_per_atom": 189, "magnetic_order": "none"}, "notes_on_the_results": {"notes": ["HSE06's levels were calculated at every k-point. A rough fit to them, from r²SCAN's bands, served only to choose the first of those k-points.", "The bands have a gap of 4.67 eV, against a gap of 3.48 eV in r²SCAN with spin–orbit coupling.", "Within 0.3 eV of their bottom, the conduction bands have minima at the zone-boundary point k = (0.5, 0.5, −0.5) (2 valleys). Here k is in the reciprocal axes of the conventional cell. Valleys with a barrier of under 15 meV between them count as one. Where two bands cross, the interpolation can make the crossing look like a valley.", "The sums count the calculated bands' states within 1.2 eV of the band edges, with BoltzTraP2's limit on the Fermi function's argument (fd._FD_XMAX) set to 60. For the second set, our script finds the mean squared velocity at each energy in bins of 0.005 meV, on up to eight randomly shifted k-meshes.", "BoltzTraP2 interpolated the bands from 351 k-points that symmetry leaves distinct, and misses further points near the edges by about 1 meV. The crystal's lattice planes lie up to 11.0 Å apart, so each k-point near a band edge was put on a line of 12 across the zone, at right angles to those planes. As a check, the sums were repeated with lines of half as many, and with a Fourier series that is smoother from one line to the next, each time with other random shifts. That changes the given tables of Seebeck coefficients and conductivities by 3% or less, with a coefficient's size taken as at least 86 μV/K and at most 500.", "The values without an axis are for grains of all orientations side by side. In so low a symmetry the axes are the conductivity's principal ones, which are found anew at each doping and temperature. It can conduct under 5% as well along the third as it does at best, so the coefficient there is of little use.", "The highest power factor is sought among the dopings of 10¹⁷ to 10²¹ per cm³ that give the coefficient the carriers' own sign, and leave the Fermi level within 0.5 eV of the gap. At 900 K it is still rising at one of those limits."]}, "run_times": {"this_property": ["r²SCAN+SOC single point with band energies, 4 runs (22 atoms, 36 k-points): from 10 s (bands at 11 k-points) to 28 s (bands at 69 k-points) on 16 vCPUs (AMD EPYC), summing to 83 s.", "Gaussian-process model of a hybrid's correction to the bands, 5 runs: 1 to 3 s each on 4 vCPUs (Intel Xeon), summing to 9 s.", "HSE06+SOC single point with band energies, 4 runs (22 atoms, 24 k-points, light settings): from 88 s (bands at 12 k-points) to 1.7 min (bands at 18 k-points) on 16 vCPUs (AMD EPYC), summing to 6.2 min.", "HSE06+SOC single point with band energies, 4 runs (22 atoms, 24 k-points, light settings): from 7.8 min (bands at 110 k-points) to 16 min (bands at 87 k-points) on 16 vCPUs (Intel Xeon), summing to 43 min.", "BoltzTraP2, band interpolation and Boltzmann transport, 3 runs (22 atoms, 13 bands): from 21 s (180 irreducible k-points) to 26 s (351 irreducible k-points) on 4 vCPUs (Intel Xeon), summing to 69 s.", "BoltzTraP2, band interpolation and search for valleys (22 atoms, 13 bands, 105 irreducible k-points): 2 s on 4 vCPUs (Intel Xeon).", "Together these used 14 vCPU-hours."]}}